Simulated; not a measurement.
{"formula": "EuMg5As4", "space_group": "P-3m1", "property": "band gap", "method": {"name": "HSE06, without phonons or spin–orbit coupling", "program": "our DFT code", "known_error": "In our tests on three rock-salt chalcogenides of divalent europium, HSE06's gap was 1 to 1.5 eV narrower than the measured one, and we have no test on its other compounds."}, "notes": ["The least direct gap is taken within one spin.", "With divalent europium this gap depends on the code: VASP's is usually about 0.3 eV narrower than our DFT code's.", "HSE06's band edges were sought on its k-mesh, at points where the ground state's bands lie at or near their edges, and where its own levels pointed to a narrower gap. So a place that symmetry doesn't fix is usually taken from those bands, and is only rough.", "HSE06 with spin–orbit coupling isn't set up here for magnets.", "Coordinates of k are in the reciprocal axes of the conventional cell.", "The remaining notes are on the crystal's structure and ground state.", "r²SCAN can make the volume of a compound of divalent Eu 5% too small.", "r²SCAN can choose the wrong magnetic order in a metal."], "caution": "The crystal's structure or ground state is in some doubt; see the notes after the results.", "structure": {"cell": {"a": 4.326, "c": 14.002}, "sites": [["Eu", "1a", 0, 0, 0], ["Mg", "1b", 0, 0, 0.5], ["Mg", "2d", "1/3", "2/3", 0.1934], ["Mg", "2d", "1/3", "2/3", 0.6699], ["As", "2d", "1/3", "2/3", 0.3887], ["As", "2d", "1/3", "2/3", 0.8653]], "relaxed_in": "r²SCAN", "starting_structure": "a calculated one, made by putting other elements into a structure from the Materials Project or the Crystallography Open Database and relaxing it with the learned potential PET-OMat"}, "values": {"band_gap_eV": 1.08, "gap_type": "indirect", "valence_top_at": "Γ", "conduction_bottom_at": "near k = (0, 0.49, 0.22)", "least_direct_gap_eV": 1.5, "least_direct_gap_at": "L", "band_gap_with_spin_orbit_eV": null}, "ground_state": {"method": "r²SCAN", "program": "our DFT code", "energy_above_hull_meV_per_atom": 19, "band_gap_eV": 0.0, "magnetic_order": "ferromagnetic", "kind_of_order_is_decided_in_this_method": false}, "notes_on_the_results": {"notes": ["Both edges belong to the majority spin.", "The structure was relaxed as a metal's, since r²SCAN leaves it no gap.", "The remaining notes are on the crystal's structure and ground state.", "The magnetic order is undecided, since the lowest states are too close to rank with confidence.", "r²SCAN puts europium's filled 4f states too high, which often closes a gap, and then makes its magnetic order unreliable. In that functional the crystal's electrons nearly fill whole bands, so the real one may well be a semiconductor."]}, "run_times": {"this_property": ["Our DFT code, HSE06 single point with band energies (10 atoms, 98 k-points, bands at 6 k-points, spin-polarised): 89 s on 16 vCPUs (Intel Xeon)."]}}